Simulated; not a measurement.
{"formula": "NiIrIn2", "space_group": "P4/mmm", "property": "optical response and colour of a metal", "method": {"name": "r²SCAN", "program": "dft", "known_error": "In our tests on 21 metals, its reflectance near 633 nm missed the measured one by 4 percentage points in the median, but by 19 to 28 in copper, TiN and AuAl₂, and in an earlier test by 38 in VN."}, "notes": ["The spectrum is that of independent particles, without local fields or spin–orbit coupling. The free electrons' damping isn't calculated, but taken as 0.1 eV. The transitions between bands are smeared by 0.1 eV, and their lifetimes, which would smooth peaks and dips, are left out.", "A reflectance is a flat surface's at normal incidence, and the colour is that of its mirror reflection in daylight. They and ε are means over polarisations. The film is free-standing and has that mean ε, and the sunlight is AM1.5G. The sphere is far smaller than the wavelength, and a value for a range is a mean over photon energy.", "The lowest plasmon is taken as the first energy at which ε₁ rises through zero with an ε₂ under 2, or under 5 if that zero is sharp. The strongest peak of energy loss can lie far higher. Over 8 eV ε₁ often grazes zero, so the plasmon can be many eV wide, and another zero could have counted. Its energy hasn't been tested against measurement."], "structure": {"cell": {"a": 3.084, "c": 6.714}, "sites": [["Ni", "1a", 0, 0, 0], ["Ir", "1b", 0, 0, 0.5], ["In", "2h", 0.5, 0.5, 0.2388]], "relaxed_in": "r²SCAN", "starting_structure": "a guess, made by putting other elements into a structure that a learned potential had relaxed, and scaling its cell"}, "values": {"unscreened_plasma_energy_of_free_electrons_eV": 5.11, "least_unscreened_plasma_energy_over_polarisations_eV": 4.73, "polarisation_of_plasmon_and_onset": "along c", "lowest_plasmon_eV": 11.67, "interband_onset_eV": null, "reflectance_percent": {"450 nm": 44, "550 nm": 41, "633 nm": 46, "650 nm": 47}, "permittivity_at_633_nm": {"ε1": -0.5, "ε2": 11}, "interband_ε2": {"0.5 eV": 74, "0.75 eV": 28, "1 eV": 25, "1.25 eV": 26, "1.5 eV": 13, "2 eV": 11, "3 eV": 11, "5 eV": 10}, "plasmonic_quality_−ε1/ε2_at_633_nm": 0.04, "colour_CIELAB": {"L*": 71, "a*": 2, "b*": -2, "C*": 3}, "sunlight_absorbed_by_an_opaque_piece_percent": 43, "daylight_through_a_10_nm_film_percent": 36, "width_of_hyperbolic_range_eV": 0.0, "absorption_of_a_small_sphere_in_water_um2_per_um3": {"400 to 700 nm": 19, "700 to 1350 nm": 7.0}, "mean_interband_ε2_from_800_to_2500_nm": 29}, "ground_state": {"method": "r²SCAN", "program": "dft", "energy_above_hull_meV_per_atom": 97, "magnetic_order": "none"}, "notes_on_the_results": {"notes": ["The free electrons' plasma energy is 5.11 eV (4.7 across c and 5.8 along c). The plasmon is given for light polarised along c, where the crystal conducts best. That polarisation's ε₁ first rises through zero at 2.16 eV, but with an ε₂ of 9.2 that is too damped to count as a plasmon. The lowest zero that is sharp, or has little loss, is the plasmon at 11.67 eV.", "Up to 8 eV, the mean ε₂ of the transitions between bands has local peaks of 13 at 2.6 eV and 12 at 5.8 eV. For light polarised along c, the ε₂ of the transitions between bands is already over 1 at 0.3 eV, the lowest energy that is looked at, so no onset is given. A clear window, in which it stays under 1 just above the plasmon, is looked for only where the plasmon lies under 5 eV.", "At 633 nm, by axis, ε is 0.99 + 12i across c and −3.5 + 9.7i along c. Depending on the polarisation, it reflects 44% across c and 51% along c, a contrast of 7 points.", "The absorption of a small sphere of it in water has no strong, clear peak between 0.5 and 5 eV, but rises to 39 μm² per μm³ by 5 eV. The sphere's plasmon needs ε₁ near −3.5 and a small ε₂.", "From 5.21 eV to 5.82 eV, ε₁ is negative for one polarisation and positive for another, and that is the widest of several such stretches. But to count as hyperbolic it has to be larger in size than ε₂ in both, and no such range is 0.05 eV wide. Within that stretch it comes nearest at 5.40 eV, where ε is 3.6 + 11i across c and −1.4 + 11i along c."]}, "run_times": {"this_property": ["r²SCAN single point with independent-particle optics (4 atoms, 968 k-points, 484-point k-mesh for the optics, 61 bands, k·p interpolation between the k-points): 34 s on 4 vCPUs (AMD EPYC)."]}}